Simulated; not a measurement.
{"material": "amorphous SiO₂/largely crystalline HfO₂ with an oxide layer of 50% Ba and 50% Sr", "family": "dipole layers between amorphous silica and largely crystalline hafnia", "design": {"dopant": "Ba", "codopant": "Sr", "share": 50}, "added_cations_1e14_per_cm2": {"Ba": 3.63, "Sr": 3.63}, "method": "Learned potentials made this structure. NEP89 quenched the two films, and PET-MAD relaxed them, and then, with every mass set to 25 u, melted the middle of the stack at 5000 K, held it at 3200 K for 4.5 ps, cooled it to 1400 K in 9 ps and then to 100 K, and relaxed it. r²SCAN at 500 eV (PAW, Γ point, dipole correction) then relaxed it for up to 12 steps, towards 0.12 eV/Å. Atoms tagged 0 stayed where the potentials put them, and those tagged 2 moved as one body. The undoped stacks' and crystalline oxides' values were calculated beforehand in the DFT code, with the same PAW files. A threshold shift is the vacuum step of a blank, which is the same stack with a layer of HfO₂, less this stack's.", "check_against_measurements": "This method missed its check: for six elements, differences between mean shifts were 0.32 V off, where 0.25 was allowed and predicting no change gives 0.44. That supports a large change's direction, and not its size. The other quantities are unchecked. No measured shift was compared for Ba. Measured with Sr alone, in other stacks: the most negative of five caps of unknown dose (Kirsch et al., Applied Physics Letters, 2008), whose shifts were 0.25 to 0.6 V in size (Sivasubramani et al., VLSI Symposium 2007).", "limits": "There is no silicon channel, gate metal or fixed charge, and the layer was put at the interface by hand. The potentials have no explicit long-range electrostatics. PET-MAD's energies favour large dipoles more than r²SCAN's do, so it probably exaggerates differences between layers. The slab's free faces can set its gap. The melt's height is fixed by an assumed volume for each oxide, which the added thickness mostly repeats.", "note": "This is one small glass. Its step scatters from glass to glass by 0.6 to 1.2 V, depending on the layer, so only the mean of many is a prediction. A state's shares are as the DFT code divides it among the atoms, and another division would give other shares.", "zero_of_the_shifts": "The blank only adds HfO₂ to HfO₂, which should shift nothing, yet its vacuum step lies 0.26 ± 0.05 V from that of the stack with no layer, for an unknown cause. So the zero of these shifts is unsure by about that much, and those from the blank were mostly more negative than the measured ones.", "threshold_shift_of_all_cells_V": {"mean": -1.174, "standard_error": 0.09, "cells": 127, "mean_from_the_stack_with_no_layer": -0.912}, "r2SCAN": {"vacuum_step_hafnia_less_silica_eV": 0.171, "slab_gap_eV": 3.524, "highest_filled_state_shares": {"O": 0.95, "Si": 0.0, "Hf": 0.05, "Sr": 0.0, "Ba": 0.0}, "lowest_empty_state_shares": {"O": 0.59, "Si": 0.07, "Hf": 0.03, "Sr": 0.06, "Ba": 0.24}, "threshold_shift_V": -2.011, "largest_force_left_eV_per_angstrom": 0.322, "dopants": {"Ba": {"effective_coordination_number": 5.7, "oxygen_bond_angstrom": 2.673, "share_of_its_oxygens_on_Si": 0.76, "share_of_its_oxygens_on_Hf": 0.32}, "Sr": {"effective_coordination_number": 5.57, "oxygen_bond_angstrom": 2.527, "share_of_its_oxygens_on_Si": 0.33, "share_of_its_oxygens_on_Hf": 0.76}}, "Si_O_Si_bridges": 44, "oxygens_on_one_Si": 9, "O_O_bonds": 0}, "structure_from_the_learned_potentials": {"cell_angstrom": [10.5, 10.5, 30.0], "elements": "O Si O Si O O Si Si O Si O Si O O O O Si O O O O Si Si O O O Si O O O O O Si O O O O Si O O O O Si O O Si Si Si O O O Si O O Si O O O O O O Si Si O O O O O Si Si Si Si O Hf O O Hf O O O Hf Hf O O O Hf O Hf O Hf O O Hf O O O O Hf O O O O O Hf Hf O O Hf Hf O O Hf Hf O Hf O O Hf O O O O O O O O Hf O Hf O Hf O O O O O O Hf O O O Hf Hf Hf O Sr Sr O Sr Ba O O O O Sr Ba Ba O Ba O", "tags": "0011100001111100010101111001100101010111011010111111001101100000000000111122222221121211112122221211111121212222222221211112222111221212111121111111111111111111", "positions_angstrom": [[10.264, 2.8, 5.657], [2.263, 7.018, 7.201], [3.761, 8.745, 15.549], [7.835, 2.604, 10.993], [6.241, 10.05, 11.076], [3.798, 2.827, 8.446], [10.419, 5.594, 7.696], [8.931, 3.667, 6.165], [3.517, 6.931, 6.198], [5.509, 8.748, 11.749], [4.534, 3.634, 10.804], [3.549, 2.556, 10.011], [7.75, 4.214, 11.084], [3.348, 5.675, 15.088], [2.628, 7.058, 8.781], [5.298, 7.05, 8.022], [6.586, 6.3, 8.614], [1.126, 1.186, 13.612], [7.691, 7.498, 8.679], [8.614, 6.496, 10.885], [1.378, 5.684, 7.018], [0.802, 10.114, 13.046], [3.968, 4.22, 15.32], [9.255, 2.38, 10.148], [0.714, 10.428, 11.426], [4.754, 1.205, 6.504], [3.985, 2.627, 6.842], [6.738, 1.867, 10.01], [5.517, 3.93, 14.796], [5.816, 10.239, 8.475], [1.142, 0.468, 6.287], [6.84, 6.466, 16.091], [9.658, 3.0, 8.727], [3.981, 3.882, 16.895], [2.437, 2.69, 6.293], [9.314, 5.688, 15.694], [10.167, 6.987, 8.473], [7.407, 5.715, 11.864], [2.122, 2.675, 10.639], [10.109, 9.278, 13.668], [7.506, 3.908, 5.379], [1.671, 8.183, 10.751], [5.786, 0.553, 9.888], [3.308, 9.922, 7.597], [7.906, 2.009, 12.454], [5.055, 7.336, 6.434], [0.664, 9.368, 10.184], [9.032, 7.414, 9.612], [6.007, 5.803, 10.031], [4.318, 8.358, 10.688], [9.631, 8.82, 10.137], [3.606, 9.543, 14.206], [1.452, 8.335, 6.693], [1.031, 9.946, 8.693], [3.038, 7.433, 10.288], [4.297, 1.107, 10.319], [5.306, 8.948, 6.211], [3.438, 6.007, 11.009], [6.611, 7.666, 12.16], [5.923, 6.235, 5.569], [10.247, 4.506, 8.879], [1.723, 9.815, 7.272], [6.281, 4.722, 6.14], [6.855, 5.044, 7.63], [4.933, 3.802, 6.212], [8.547, 2.899, 7.548], [9.44, 5.187, 6.475], [0.447, 2.175, 8.142], [0.943, 2.064, 6.572], [4.836, 10.209, 7.169], [2.214, 1.708, 14.758], [4.855, 5.197, 11.039], [2.187, 9.266, 13.426], [7.584, 9.42, 18.824], [0.656, 6.36, 24.558], [0.651, 8.802, 24.619], [9.405, 2.414, 24.196], [2.402, 6.41, 22.599], [4.151, 6.359, 24.556], [2.403, 1.162, 22.615], [2.402, 7.656, 24.188], [4.062, 3.921, 19.204], [5.76, 2.716, 18.832], [9.402, 9.134, 22.806], [2.945, 7.867, 18.725], [5.904, 2.414, 24.197], [4.104, 7.71, 20.991], [5.915, 1.412, 20.48], [9.167, 0.166, 18.795], [2.368, 6.572, 20.365], [5.899, 6.414, 22.598], [0.687, 5.165, 20.966], [0.655, 4.997, 23.081], [2.402, 3.88, 22.799], [7.653, 8.802, 24.621], [0.653, 3.559, 24.615], [7.56, 10.447, 20.921], [9.402, 7.658, 24.189], [5.93, 8.007, 19.168], [8.072, 5.662, 13.356], [0.048, 7.67, 16.991], [9.179, 5.268, 18.688], [5.784, 5.3, 18.842], [9.605, 6.313, 20.48], [4.153, 10.249, 23.097], [0.667, 0.028, 20.982], [9.405, 6.41, 22.602], [7.464, 4.858, 15.294], [7.654, 10.25, 23.099], [5.904, 3.885, 22.802], [7.654, 1.117, 24.574], [2.403, 2.412, 24.197], [0.653, 10.249, 23.098], [9.406, 3.88, 22.797], [7.656, 4.996, 23.078], [0.656, 1.115, 24.574], [4.151, 8.8, 24.617], [9.464, 1.181, 20.486], [4.154, 1.114, 24.572], [7.85, 2.536, 20.232], [4.195, 5.191, 20.911], [0.468, 2.358, 19.986], [4.15, 2.514, 20.776], [5.904, 9.138, 22.809], [7.656, 3.559, 24.612], [5.903, 1.166, 22.615], [5.902, 7.656, 24.188], [4.262, 0.026, 21.06], [8.818, 6.918, 17.291], [5.778, 0.038, 18.895], [4.152, 4.996, 23.08], [2.402, 9.135, 22.806], [7.589, 5.432, 20.868], [9.404, 1.161, 22.616], [7.867, 8.751, 16.96], [7.651, 6.362, 24.552], [2.778, 0.01, 18.996], [2.33, 1.393, 20.409], [0.644, 7.591, 20.301], [8.641, 7.759, 19.309], [4.152, 3.557, 24.613], [7.4, 4.013, 18.88], [4.221, 9.147, 19.6], [5.768, 6.492, 20.524], [3.547, 0.69, 14.5], [0.82, 3.684, 18.006], [7.953, 8.174, 14.239], [2.97, 3.137, 14.367], [4.489, 6.804, 17.01], [1.177, 7.07, 14.945], [4.847, 9.398, 13.13], [2.554, 5.27, 18.85], [2.711, 2.543, 18.766], [5.79, 5.26, 12.337], [0.746, 9.263, 18.613], [4.233, 1.211, 17.142], [0.353, 3.269, 12.075], [7.686, 3.732, 16.937], [5.383, 2.1, 12.967], [1.651, 1.723, 16.211]]}, "structure_after_r2SCAN": {"cell_angstrom": [10.5, 10.5, 30.0], "elements": "O Si O Si O O Si Si O Si O Si O O O O Si O O O O Si Si O O O Si O O O O O Si O O O O Si O O O O Si O O Si Si Si O O O Si O O Si O O O O O O Si Si O O O O O Si Si Si Si O Hf O O Hf O O O Hf Hf O O O Hf O Hf O Hf O O Hf O O O O Hf O O O O O Hf Hf O O Hf Hf O O Hf Hf O Hf O O Hf O O O O O O O O Hf O Hf O Hf O O O O O O Hf O O O Hf Hf Hf O Sr Sr O Sr Ba O O O O Sr Ba Ba O Ba O", "tags": "0011100001111100010101111001100101010111011010111111001101100000000000111122222221121211112122221211111121212222222221211112222111221212111121111111111111111111", "positions_angstrom": [[10.264, 2.8, 5.657], [2.263, 7.018, 7.201], [3.714, 8.264, 15.425], [7.862, 2.607, 11.007], [6.245, 9.954, 11.074], [3.798, 2.827, 8.446], [10.419, 5.594, 7.696], [8.931, 3.667, 6.165], [3.517, 6.931, 6.198], [5.646, 8.568, 11.709], [4.542, 3.564, 10.843], [3.563, 2.512, 10.017], [7.582, 4.172, 11.064], [3.502, 5.274, 14.953], [2.628, 7.058, 8.781], [5.298, 7.05, 8.022], [6.586, 6.3, 8.614], [1.438, 0.89, 13.732], [7.691, 7.498, 8.679], [8.673, 6.333, 10.773], [1.378, 5.684, 7.018], [1.072, 9.895, 13.039], [4.294, 3.919, 15.23], [9.26, 2.389, 10.141], [0.788, 10.37, 11.465], [4.754, 1.205, 6.504], [3.985, 2.627, 6.842], [6.763, 1.781, 10.093], [5.825, 3.671, 14.639], [5.816, 10.239, 8.475], [1.142, 0.468, 6.287], [6.676, 6.385, 15.726], [9.658, 3.0, 8.727], [4.448, 3.668, 16.81], [2.437, 2.69, 6.293], [9.443, 5.935, 15.452], [10.167, 6.987, 8.473], [7.391, 5.739, 11.825], [2.122, 2.578, 10.616], [10.435, 9.025, 13.696], [7.506, 3.908, 5.379], [1.686, 8.143, 10.735], [5.8, 0.491, 9.91], [3.308, 9.922, 7.597], [8.09, 1.991, 12.448], [5.055, 7.336, 6.434], [0.682, 9.333, 10.185], [9.039, 7.378, 9.612], [5.93, 5.75, 9.971], [4.368, 8.232, 10.728], [9.649, 8.782, 10.161], [3.817, 9.199, 14.169], [1.452, 8.335, 6.693], [1.031, 9.946, 8.693], [3.051, 7.366, 10.301], [4.311, 1.051, 10.305], [5.306, 8.948, 6.211], [3.39, 5.92, 10.996], [6.832, 7.519, 11.923], [5.923, 6.235, 5.569], [10.247, 4.506, 8.879], [1.723, 9.815, 7.272], [6.281, 4.722, 6.14], [6.855, 5.044, 7.63], [4.933, 3.802, 6.212], [8.547, 2.899, 7.548], [9.44, 5.187, 6.475], [0.447, 2.175, 8.142], [0.943, 2.064, 6.572], [4.836, 10.209, 7.169], [2.568, 1.369, 14.858], [4.842, 5.14, 11.044], [2.501, 9.072, 13.186], [8.297, 9.166, 18.829], [1.367, 6.095, 24.529], [1.362, 8.536, 24.59], [10.116, 2.148, 24.168], [3.112, 6.144, 22.57], [4.862, 6.093, 24.527], [3.113, 0.896, 22.586], [3.112, 7.39, 24.159], [4.763, 3.687, 19.254], [6.433, 2.51, 18.775], [10.113, 8.869, 22.777], [3.601, 7.672, 18.769], [6.615, 2.148, 24.168], [4.801, 7.471, 20.978], [6.636, 1.172, 20.432], [9.885, -0.094, 18.748], [3.056, 6.35, 20.38], [6.61, 6.148, 22.569], [1.405, 4.912, 20.92], [1.366, 4.731, 23.052], [3.113, 3.614, 22.771], [8.364, 8.536, 24.592], [1.364, 3.293, 24.586], [8.266, 10.19, 20.866], [10.113, 7.392, 24.16], [6.691, 7.808, 19.26], [8.136, 5.566, 13.26], [0.884, 7.175, 17.015], [9.899, 4.991, 18.654], [6.416, 5.096, 18.829], [10.316, 6.057, 20.472], [4.864, 9.983, 23.068], [1.379, -0.23, 20.932], [10.116, 6.144, 22.573], [7.577, 4.846, 15.181], [8.365, 9.984, 23.07], [6.615, 3.619, 22.773], [8.365, 0.851, 24.545], [3.114, 2.146, 24.168], [1.364, 9.983, 23.069], [10.117, 3.614, 22.769], [8.367, 4.73, 23.05], [1.367, 0.849, 24.545], [4.862, 8.535, 24.588], [10.169, 0.928, 20.449], [4.865, 0.849, 24.544], [8.545, 2.279, 20.124], [4.881, 4.946, 20.918], [1.17, 2.11, 19.995], [4.885, 2.262, 20.772], [6.615, 8.873, 22.781], [8.367, 3.293, 24.583], [6.614, 0.9, 22.586], [6.613, 7.391, 24.159], [4.976, -0.225, 21.023], [9.608, 6.657, 17.322], [6.488, -0.181, 18.817], [4.863, 4.73, 23.051], [3.113, 8.869, 22.777], [8.278, 5.167, 20.796], [10.114, 0.895, 22.587], [8.567, 8.391, 16.954], [8.362, 6.096, 24.523], [3.501, -0.208, 18.952], [3.024, 1.123, 20.406], [1.335, 7.351, 20.295], [9.38, 7.534, 19.331], [4.863, 3.292, 24.584], [8.044, 3.849, 18.843], [4.949, 8.908, 19.581], [6.45, 6.256, 20.516], [3.854, 0.306, 14.594], [1.54, 3.487, 18.062], [8.234, 7.932, 14.401], [3.356, 2.739, 14.37], [4.563, 6.41, 16.946], [1.496, 6.806, 14.642], [5.141, 9.052, 13.204], [3.281, 5.067, 18.844], [3.406, 2.326, 18.793], [5.747, 5.342, 12.334], [1.472, 9.005, 18.56], [4.83, 1.047, 17.138], [0.371, 2.781, 12.201], [8.153, 3.854, 16.846], [5.527, 1.831, 12.92], [2.062, 1.468, 16.326]]}, "run_times": ["melt and quench of 2 cells with the learned potential PET-MAD, 64 runs (160 atoms): 2,020 to 5,320 s each on 4 vCPUs (AMD EPYC, Intel Xeon).", "r²SCAN relaxation, 127 runs (160 atoms): 115 to 1,219 s each on 16 vCPUs (AMD EPYC, Intel Xeon).", "HSE06 single point, 4 runs (160 atoms): 393 to 486 s each on 16 vCPUs (AMD EPYC)."]}